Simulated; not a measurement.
{"formula": "Ca7Y", "space_group": "Fm-3m", "property": "Bader charges", "method": {"name": "r²SCAN, with Bader's analysis of the density", "program": "our DFT code", "known_error": "In our tests on over 100 crystals, our DFT code's and VASP's mean charges of an element differed by 0.01 e in the median, and by about 0.3 e at most, in perchlorates, where our DFT code's match a calculation with all the electrons."}, "notes": ["Sites are numbered by element in the order of the structure's list, and are given only where an element's atoms differ by 0.05 e or more.", "A range is over the atoms of one site, which the magnetic order or its distortion makes unlike.", "A Bader charge is not an oxidation state: in a salt it's usually smaller, and in an alloy it also counts how the atoms share the space.", "Our own script averages the atoms' charges, and gives any maximum of the density on a bond between two like atoms of a non-metal or metalloid to those atoms.", "Electrons between the atoms, as in an electride, count as an atom's unless the density has a maximum there.", "The remaining notes are on the crystal's structure and ground state.", "r²SCAN can give a metal moments that are too large, or that the real one lacks, and can choose the wrong order."], "caution": "The crystal's structure or ground state is in some doubt; see the notes after the results.", "values": {"mean_charges_e": {"Ca": 0.64, "Y": -4.49}, "charges_of_unlike_sites_e": {"Ca1": {"from": -0.35, "to": 0.14}, "Ca2": {"from": 0.73, "to": 0.82}}, "mean_basin_volumes_Å3": {"Ca": 29.9, "Y": 122.8}}, "structure": {"cell": {"a": 10.993}, "sites": [["Ca", "4a", 0, 0, 0], ["Ca", "24d", 0, 0.25, 0.25], ["Y", "4b", 0.5, 0.5, 0.5]], "relaxed_in": "r²SCAN", "starting_structure": "a calculated one from the Alexandria database"}, "ground_state": {"method": "r²SCAN", "program": "our DFT code", "energy_above_hull_meV_per_atom": 53, "magnetic_order": "antiferromagnetic"}, "notes_on_the_results": {"notes": ["The remaining notes are on the crystal's structure and ground state.", "In its magnetic order, a distortion strains the crystal by up to 0.7% and shifts atoms by up to 0.02 Å, which is averaged out in the structure that is given."]}, "run_times": {"this_property": ["Our DFT code, r²SCAN single point with Bader charges (32 atoms, 100 k-points, spin-polarised): 19 min on 16 vCPUs (AMD EPYC)."]}}